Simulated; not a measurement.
{"formula": "ZrNi2In5", "space_group": "I4/mmm", "property": "optical response and colour of a metal", "method": {"name": "r²SCAN", "program": "dft", "known_error": "In our tests on 21 metals, its reflectance near 633 nm missed the measured one by 4 percentage points in the median, but by 19 to 28 in copper, TiN and AuAl₂, and in an earlier test by 38 in VN."}, "notes": ["The spectrum is that of independent particles, without local fields or spin–orbit coupling. The free electrons' damping isn't calculated, but taken as 0.1 eV. The transitions between bands are smeared by 0.1 eV, and their lifetimes, which would smooth peaks and dips, are left out.", "A reflectance is a flat surface's at normal incidence, and the colour is that of its mirror reflection in daylight. They and ε are means over polarisations. The film is free-standing and has that mean ε, and the sunlight is AM1.5G. The sphere is far smaller than the wavelength, and a value for a range is a mean over photon energy.", "The lowest plasmon is taken as the first energy at which ε₁ rises through zero with an ε₂ under 2, or under 5 if that zero is sharp. The strongest peak of energy loss can lie far higher. Over 8 eV ε₁ often grazes zero, so the plasmon can be many eV wide, and another zero could have counted. Its energy hasn't been tested against measurement."], "structure": {"cell": {"a": 4.341, "c": 15.866}, "sites": [["Zr", "2a", 0, 0, 0], ["Ni", "4e", 0, 0, 0.241], ["In", "2b", 0, 0, 0.5], ["In", "8g", 0, 0.5, 0.1489]], "relaxed_in": "r²SCAN", "starting_structure": "a calculated one from the Alexandria database"}, "values": {"unscreened_plasma_energy_of_free_electrons_eV": 4.08, "least_unscreened_plasma_energy_over_polarisations_eV": 3.14, "polarisation_of_plasmon_and_onset": "across c", "lowest_plasmon_eV": 12.96, "interband_onset_eV": null, "reflectance_percent": {"450 nm": 54, "550 nm": 54, "633 nm": 55, "650 nm": 55}, "permittivity_at_633_nm": {"ε1": 3.2, "ε2": 25}, "interband_ε2": {"0.5 eV": 32, "0.75 eV": 29, "1 eV": 27, "1.25 eV": 26, "1.5 eV": 30, "2 eV": 25, "3 eV": 21, "5 eV": 11}, "colour_CIELAB": {"L*": 78, "a*": 1, "b*": 0, "C*": 1}, "sunlight_absorbed_by_an_opaque_piece_percent": 43, "daylight_through_a_10_nm_film_percent": 19, "width_of_hyperbolic_range_eV": 0.0, "absorption_of_a_small_sphere_in_water_um2_per_um3": {"400 to 700 nm": 11, "700 to 1350 nm": 4.3}, "mean_interband_ε2_from_800_to_2500_nm": 28}, "ground_state": {"method": "r²SCAN", "program": "dft", "energy_above_hull_meV_per_atom": 73, "magnetic_order": "none"}, "notes_on_the_results": {"notes": ["The free electrons' plasma energy is 4.08 eV (4.5 across c and 3.1 along c). The plasmon is given for light polarised across c, where the crystal conducts best. That polarisation's ε₁ first rises through zero at 0.87 eV, but with an ε₂ of 31 that is too damped to count as a plasmon. The lowest zero that is sharp, or has little loss, is the plasmon at 12.96 eV.", "For light polarised across c, the ε₂ of the transitions between bands is already over 1 at 0.3 eV, the lowest energy that is looked at, so no onset is given. A clear window, in which it stays under 1 just above the plasmon, is looked for only where the plasmon lies under 5 eV.", "At 633 nm, depending on the polarisation, it reflects 52% across c and 61% along c, a contrast of 9 points.", "The absorption of a small sphere of it in water has no strong, clear peak between 0.5 and 5 eV, but rises to 46 μm² per μm³ by 5 eV. The sphere's plasmon needs ε₁ near −3.5 and a small ε₂.", "From 1.99 eV to 3.14 eV, ε₁ is negative for one polarisation and positive for another, and that is the widest of several such stretches. But to count as hyperbolic it has to be larger in size than ε₂ in both, and no such range is 0.05 eV wide. Within that stretch it comes nearest at 2.67 eV, where ε is 4.1 + 22i across c and −4.2 + 22i along c."]}, "run_times": {"this_property": ["r²SCAN single point with independent-particle optics (8 atoms, 400 k-points, 200-point k-mesh for the optics, 117 bands, k·p interpolation between the k-points): 1.9 min on 4 vCPUs (Intel Xeon)."]}}